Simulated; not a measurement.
{"formula": "SrYMgIn", "space_group": "P4mm", "property": "relaxed structure and formation energy", "method": {"name": "r²SCAN", "program": "dft", "known_error": "On alloys and other crystals with few anions or none in our tests, it missed measured formation enthalpies by 0.05 eV per atom and volumes by 1.5% on average. Its competing phases and elements may have used any of our builds. Put on one zero, their energies agreed within 0.13 meV per atom in nine of ten, but about one magnetic run in fifty ended in another state."}, "notes": ["A learned potential took the relaxation's first steps, and DFT finished it. No distortion of lower symmetry was looked for, except any that an order of spins or orbitals brings, so the crystal may be unstable against one.", "The hull is built from a list of measured and predicted phases of these elements, in the same method. Most of those were relaxed by a learned potential and then loosely by DFT, which in a few left the potential's cell as it was.", "In our tests the cohesive energies of 22 transition metals missed by 0.4 eV per atom on average, and a compound carries its elements' errors in proportion.", "The states at the Fermi level are averaged over about 0.1 eV.", "Our list of phases has no other structure of this formula, so none was compared."], "caution": "Some of these results are doubtful; see the notes after them.", "values": {"formation_energy_eV_per_atom": -0.342, "energy_above_hull_meV_per_atom": 58, "cohesive_energy_eV_per_atom": 2.85, "band_gap_eV": 0.0, "states_at_fermi_level_per_eV_per_atom": 0.51, "unenhanced_sommerfeld_coefficient_mJ_per_K2_per_mol_of_atoms": 1.21, "density_g_per_cm3": 4.28, "volume_Å3_per_atom": 30.62, "magnetic_order": "ferromagnetic", "kind_of_order_is_decided_in_this_method": false, "net_moment_μB_per_formula_unit": 0.14, "dimensions_of_bonding": 3, "is_polar": true, "nearest_neighbours_Å": {"Y–In": 3.25, "Y–Mg": 3.29, "Sr–In": 3.53}, "neighbours": {"Sr": "4 In at 3.53 Å, 4 Mg at 3.61 Å, 2 Y at 3.86 and 4.04 Å and 4 Sr at 3.94 Å", "Y": "4 In at 3.25 Å, 4 Mg at 3.29 Å, 2 Sr at 3.86 and 4.04 Å and 4 Y at 3.94 Å", "Mg": "4 Y at 3.29 Å, 1 In at 3.42 Å and 4 Sr at 3.61 Å", "In": "4 Y at 3.25 Å, 1 Mg at 3.42 Å and 4 Sr at 3.53 Å"}, "shortest_distances_of_other_pairs_Å": {"Mg–Mg": 3.94, "In–In": 3.94}, "lowest_mixture_of_other_formulas": [{"formula": "Y3In2", "space_group": "I4/mcm", "share_of_atoms": 0.309, "formation_energy_eV_per_atom": -0.592, "structure_is_by_analogy": true}, {"formula": "SrMg2", "space_group": "P6_3/mmc", "share_of_atoms": 0.278, "formation_energy_eV_per_atom": -0.111, "structure_is_from": "the Materials Project"}, {"formula": "Sr28In11", "space_group": "Imm2", "share_of_atoms": 0.219, "formation_energy_eV_per_atom": -0.388, "structure_is_from": "the Materials Project"}, {"formula": "YMgIn", "space_group": "P-62m", "share_of_atoms": 0.194, "formation_energy_eV_per_atom": -0.524, "structure_is_from": "the Materials Project"}], "energy_above_that_mixture_meV_per_atom": 58}, "structure": {"cell": {"a": 3.939, "c": 7.895}, "sites": [["Sr", "1a", 0, 0, 0], ["Y", "1a", 0, 0, 0.4885], ["Mg", "1b", 0.5, 0.5, 0.7093], ["In", "1b", 0.5, 0.5, 0.2755]], "relaxed_in": "r²SCAN", "before_relaxation": {"source": "a calculated one from the Alexandria database", "space_group": "P4mm", "cell": {"a": 3.919, "c": 7.994}, "sites": [["Sr", "1a", 0, 0, 0], ["Y", "1a", 0, 0, 0.491], ["Mg", "1b", 0.5, 0.5, 0.7128], ["In", "1b", 0.5, 0.5, 0.2749]]}}, "notes_on_the_results": {"notes": ["Its moments are too faint for the states to be ranked, so the kind of order isn't decided.", "The formation energy is relative to fcc Sr (ferromagnetic in r²SCAN, unlike the real metal; the moments lower that metal by about 8 meV per Sr atom), hcp Y (ferromagnetic in r²SCAN, unlike the real metal; the moments lower that metal by about 40 meV per Y atom), hcp Mg and tetragonal In.", "DFT often gives a metal weak moments that the real one lacks, so this one's may not be real."]}, "run_times": {"relaxation_and_ground_state": ["The learned potential PET-MAD, first guess at the structure, which DFT may not use (4 atoms): 14 s on 4 vCPUs (AMD EPYC).", "r²SCAN single point, 10 runs: from 5 s (4 atoms, 294 k-points, light settings) to 20 s (8 atoms, 150 k-points, spin-polarised, light settings) on 4 vCPUs (AMD EPYC), summing to 1.9 min.", "r²SCAN relaxation, 2 runs (4 atoms, 294 k-points, spin-polarised, 5 steps): 22 to 35 s each on 4 vCPUs (AMD EPYC).", "r²SCAN relaxation (4 atoms, 1,728 k-points, spin-polarised, 6 steps): 43 s on 16 vCPUs (AMD EPYC).", "r²SCAN single point with band energies (4 atoms, 1,728 k-points, bands at 186 k-points, spin-polarised): 26 s on 16 vCPUs (AMD EPYC).", "Together these used 31 vCPU-minutes."]}}